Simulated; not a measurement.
{"formula": "NaAu2", "space_group": "Fd-3m", "property": "electron–phonon coupling and superconductivity", "method": {"name": "Harmonic phonons and their coupling to the electrons by linear response in r²SCAN, without spin–orbit coupling, and then the isotropic Eliashberg equations, with an assumed μ* of 0.13, the conventional value (arXiv:cond-mat/9604124), which we take at the phonons' root mean square energy", "program": "dft", "known_error": "In our tests on 39 superconductors it gave 0.3 to 5.5 times the measured transition temperature, and typically 1.3 times, on 20 its λ was typically 1.5 times the value inferred from experiment, and a few metals that hardly superconduct, or don't, got transitions of up to 12 K."}, "notes": ["The mesh of phonons stands for a supercell 11 Å wide. The electrons' smearing of 0.4 eV, with which the phonons were calculated, can hide a weak charge-density wave. For the sums over the Fermi surface, the phonons and their coupling were interpolated onto a much denser mesh.", "Spin–orbit coupling is left out, which may matter with Au.", "A transition temperature of zero means that none was found down to 0.1 K."], "caution": "The crystal's structure or ground state is in some doubt; see the notes after the results.", "structure": {"origin_choice": 2, "cell": {"a": 7.846}, "sites": [["Na", "8a", 0.125, 0.125, 0.125], ["Au", "16d", 0.5, 0.5, 0.5]], "relaxed_in": "r²SCAN", "starting_structure": "a measured one from the Crystallography Open Database"}, "values": {"electron_phonon_coupling_lambda": 0.3, "lambda_by_the_element_that_moves": {"Na": 0.02, "Au": 0.28}, "three_lowest_branches_share_of_lambda_percent": 41, "most_strongly_coupled_share_of_the_zone_that_gives_half_of_lambda_percent": 46, "superconducting_temperature_K": 0.0, "superconducting_temperature_at_other_mu_star_K": {"0.10": 0, "0.16": 0}, "superconducting_temperature_anisotropic_K": 0.0, "sommerfeld_coefficient_with_phonon_enhancement_mJ_per_K2_per_mol_of_formula_units": 2.2, "states_of_both_spins_at_fermi_level_per_eV_per_atom": 0.24, "plasma_energy_eV": 5.8, "root_mean_square_fermi_speed_1e6_m_per_s": 1.04, "coupling_weighted_logarithmic_mean_phonon_energy_meV": 7.6, "coupling_weighted_root_mean_square_phonon_energy_meV": 9.4, "lambda_times_mean_square_phonon_energy_meV2": 27, "phonon_energy_below_which_half_of_lambda_lies_meV": 7.1, "highest_phonon_energy_meV": 25}, "ground_state": {"method": "r²SCAN", "program": "dft", "energy_above_hull_meV_per_atom": 0, "magnetic_order": "none"}, "notes_on_the_results": {"notes": ["With an eighth of the points on the mesh for the Fermi surface, λ comes out 5% higher. That is usually mostly the coarser mesh's own error, and no error bar. The full mesh's density of states is within 3% of the converged one. The phonons' own mesh wasn't refined.", "The remaining notes are on the crystal's structure and ground state.", "Learned potentials relaxed some other structures of this formula and put them higher, and DFT didn't calculate them, so one may still be lower."]}, "run_times": {"this_property": ["r²SCAN single point, 2 runs (6 atoms): 6 s (4×4×4 k-mesh) and 9 s (9×9×9 k-mesh) on 4 vCPUs (Intel Xeon).", "r²SCAN relaxation (6 atoms, 7×7×7 k-mesh, 2 steps): 11 s on 4 vCPUs (Intel Xeon).", "r²SCAN DFPT electron–phonon coupling with its ground state, Boltzmann resistivity and Eliashberg equations (6 atoms, 6×6×6 k-mesh, 2×2×2 q-mesh, 16×16×16 fine k- and q-mesh): 9.3 min on 16 vCPUs (Intel Xeon).", "Together these used 2.5 vCPU-hours."]}}